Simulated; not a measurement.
{"material": "In(101) on CdF₂(111) (fluorite structure)", "family": "metal films on oxides and halides", "design": {"metal": "In(101)", "substrate": "CdF2(111)"}, "interface": "In(101) on CdF₂(111) (fluorite structure)", "metal_structure": "body-centred tetragonal", "model": "A clean film on a clean face, at 0 K. It is strained to a common cell with at least six of its atoms to a layer, and never to a smaller one or a multiple of that, even where the two lattices match, so it usually meets the face at many different sites. The work of adhesion is the work to part them, or twice the metal's surface energy if that is less. The contact angle follows from it by the Young–Dupré equation.", "method": "r²SCAN+rVV10 with PAW at 450 eV, in the DFT code. The learned potential PET-MAD searched for the face's reconstruction and the film's placing, and DFT relaxed the lowest that it found, with the ceramic's lower half held and the film's outer layers rigid. There is no dipole correction. Each material's crystal and surface energy, and an insulator's band edges, were calculated once beforehand, and aren't among this design's timed runs.", "check_against_measurements": {"summary": "The work of adhesion was compared with published wetting, mostly read at second hand (Harding 1970, Ogino 1973, Li 1992, Gladkikh 2015, and others). Nearly all is of liquid drops, whose works were divided by 0.78, the median ratio of the liquids' measured tensions to the calculated surface energies. On 46 pairs, changes were 0.73 J/m² off, against 0.84 for predicting none, but changes of substrate alone were no better than predicting none, and Fe, Co and Ni on silica came out about 1 J/m² too low. So the least change is supported only for a change of metal. A single contact angle, fitted to all pairs, does better, at 0.60. Pairs that reacted in the laboratory were left out, though some are allowed here, such as Ti on MgO. The angle was not scored, and the height and the barrier are unchecked. Three pairs that were found later, on Y₂O₃ and BaTiO₃, were missed by 0.4 to 0.6 J/m², and leave those figures nearly as they are. Only 16 of the listed crystals were compared, so the rest are unchecked, as are films of Sb, Bi and compounds.", "properties": {"work of adhesion": {"bar": "missed, with an error in a change of 0.73 J/m² where at most 0.45 was allowed, and 73% of signs right where 80% were needed", "least_change_taken_as_resolved": "0.8 J/m²"}}, "failed": {"a work of adhesion's change between two substrates": "an error in a change of 0.68 J/m², against a bar of 0.45 and 0.60 for predicting no change"}}, "warnings": ["A barrier below about 1 eV may be no barrier at all, since r²SCAN's Fermi level stops near its own conduction edge, which lies up to 0.8 eV below HSE06's."], "caution": "Some of these results are doubtful; see the notes after them.", "work_of_adhesion_J_per_m2": 0.54, "work_to_part_J_per_m2": 0.54, "work_to_part_before_sides_relax_J_per_m2": 0.65, "work_to_part_by_PET_MAD_J_per_m2": 0.48, "given_back_as_sides_relax_J_per_m2": {"film": 0.09, "ceramic": 0.03}, "contact_angle_degrees": 88, "metal_surface_energy_J_per_m2": 0.52, "ceramic_surface_energy_mean_of_both_faces_J_per_m2": 0.61, "first_layer_above_highest_ceramic_atom_angstrom": 2.53, "first_layer_to_nearest_ceramic_atom": {"In–F": {"least_angstrom": 2.44, "mean_angstrom": 2.76, "film_atoms": 9, "film_atoms_near_the_least": 6, "near_means_within_angstrom": 0.35}, "In–Cd": {"least_angstrom": 3.67, "mean_angstrom": 3.74, "film_atoms": 9, "film_atoms_near_the_least": 9, "near_means_within_angstrom": 0.35}}, "in_the_top_angstrom_of_a_cell_of_the_bare_face": "1 F and 1 Cd", "area_angstrom2": 87.2, "film_principal_strains": [0.0362, -0.0154], "angle_as_laid_between_film_shortest_in_plane_bond_and_face_shortest_repeat_degrees": 19.1, "k_mesh": [3, 3, 1], "electron_barrier_with_HSE06_edges_eV": 0.11, "ceramic_HSE06_gap_on_its_mesh_eV": 5.28, "barrier_range_over_the_middle_atoms_eV": 0.17, "barrier_definition": "The bulk's HSE06 conduction edge, lined up on the electrostatic potential at the slab's middle atoms, less the slab's r²SCAN+rVV10 Fermi level. The range is the span of those atoms' line-ups. That span is between single sites of a thin, relaxed slab, and isn't the mean's error. In 173 test designs the innermost atoms alone moved the mean by at most about 0.25 eV.", "bulk_HSE06_and_r2SCAN_edges_seconds_on_16_CPUs": 9, "crystals": ["CdF₂ is indexed in Fm-3m, with a = 5.364 Å, as DFT relaxed it. It started from the Crystallography Open Database's entry 9009006, which PET-MAD relaxed first."], "structure_relaxed_by_PET_MAD": {"cell_angstrom": [[-1.897, 9.855, 0.0], [-7.586, -6.57, 0.0], [0.0, 0.0, 29.753]], "elements": ["F", "F", "F", "F", "F", "F", "F", "Cd", "Cd", "Cd", "Cd", "Cd", "Cd", "Cd", "F", "F", "F", "F", "F", "F", "F", "F", "F", "F", "F", "F", "F", "F", "Cd", "Cd", "Cd", "Cd", "Cd", "Cd", "Cd", "F", "F", "F", "F", "F", "F", "F", "F", "F", "F", "F", "F", "F", "F", "Cd", "Cd", "Cd", "Cd", "Cd", "Cd", "Cd", "F", "F", "F", "F", "F", "F", "F", "In", "In", "In", "In", "In", "In", "In", "In", "In", "In", "In", "In", "In", "In", "In", "In", "In", "In", "In", "In", "In", "In", "In", "In", "In", "In", "In", "In", "In", "In", "In", "In", "In", "In", "In", "In"], "positions_angstrom": [[-3.796, 2.188, 5.5], [-1.899, 5.473, 5.5], [-7.589, 2.188, 5.5], [-1.899, -1.097, 5.5], [-7.589, -4.382, 5.5], [-5.692, -1.097, 5.5], [-5.692, 5.473, 5.5], [-5.692, 1.092, 6.283], [-3.796, 4.377, 6.283], [-1.899, 7.662, 6.283], [-3.796, -2.193, 6.283], [-1.899, 1.092, 6.283], [-7.589, -2.193, 6.283], [-7.589, 4.377, 6.283], [-7.588, -0.002, 7.06], [-5.692, 3.282, 7.06], [-3.795, 6.568, 7.06], [-5.692, -3.288, 7.06], [-3.795, -0.002, 7.06], [-1.899, 3.282, 7.06], [-1.899, 9.853, 7.06], [-5.691, 1.094, 8.609], [-3.794, 4.379, 8.609], [-1.897, 7.664, 8.609], [-3.794, -2.191, 8.609], [-1.897, 1.094, 8.609], [-7.587, -2.191, 8.609], [-7.587, 4.379, 8.609], [-7.586, 0.0, 9.387], [-5.69, 3.285, 9.387], [-3.793, 6.57, 9.387], [-5.69, -3.285, 9.387], [-3.793, 0.0, 9.387], [-1.897, 3.285, 9.387], [0.0, 0.0, 9.387], [-3.796, 2.201, 10.251], [-1.899, 5.471, 10.252], [-7.583, 2.174, 10.238], [-1.913, -1.09, 10.237], [-7.58, -4.372, 10.234], [-5.692, -1.094, 10.247], [-5.68, 5.468, 10.25], [-7.606, -0.023, 11.856], [-5.722, 3.28, 11.846], [-3.783, 6.598, 11.833], [-5.661, -3.298, 11.832], [-3.806, 0.035, 11.846], [-1.878, 3.266, 11.841], [-1.899, 9.856, 11.795], [-3.802, 2.225, 12.524], [-1.917, 5.46, 12.528], [-7.603, 2.183, 12.502], [-1.906, -1.081, 12.501], [-7.576, -4.381, 12.498], [-5.688, -1.1, 12.509], [-5.662, 5.473, 12.524], [-5.724, 1.09, 13.492], [-3.792, 4.383, 13.396], [-1.891, 7.706, 13.49], [-3.791, -2.165, 13.473], [-1.872, 1.064, 13.488], [-7.556, -2.219, 13.484], [-7.634, 4.375, 13.494], [-2.138, 5.112, 16.449], [-4.0, 2.612, 16.461], [-1.647, 0.789, 15.939], [-6.27, 0.723, 15.878], [-3.851, -1.448, 15.912], [-1.718, 8.057, 15.949], [-6.943, -2.475, 15.896], [-5.238, 5.487, 16.453], [-7.985, 4.356, 15.938], [-7.576, -1.309, 18.904], [-2.403, 2.967, 19.019], [-7.022, -4.722, 18.897], [-4.944, 0.647, 18.892], [-1.889, -0.407, 18.9], [-8.164, 1.883, 18.91], [-4.564, -2.616, 18.902], [-3.239, 6.336, 19.012], [-5.724, 3.905, 19.013], [-8.855, 0.027, 21.554], [-3.797, 4.407, 21.554], [-8.223, -3.258, 21.554], [-6.326, 2.217, 21.554], [-3.165, 1.122, 21.554], [-9.487, 3.312, 21.554], [-5.694, -1.068, 21.554], [-4.43, 7.692, 21.554], [-6.958, 5.502, 21.554], [-1.778, 4.631, 24.253], [-4.307, 2.441, 24.253], [-1.146, 1.346, 24.253], [-6.836, 0.25, 24.253], [-3.675, -0.844, 24.253], [-2.41, 7.916, 24.253], [-6.203, -3.034, 24.253], [-4.939, 5.726, 24.253], [-7.468, 3.536, 24.253]]}, "structure_relaxed_by_DFT": {"cell_angstrom": [[-1.897, 9.855, 0.0], [-7.586, -6.57, 0.0], [0.0, 0.0, 29.753]], "elements": ["F", "F", "F", "F", "F", "F", "F", "Cd", "Cd", "Cd", "Cd", "Cd", "Cd", "Cd", "F", "F", "F", "F", "F", "F", "F", "F", "F", "F", "F", "F", "F", "F", "Cd", "Cd", "Cd", "Cd", "Cd", "Cd", "Cd", "F", "F", "F", "F", "F", "F", "F", "F", "F", "F", "F", "F", "F", "F", "Cd", "Cd", "Cd", "Cd", "Cd", "Cd", "Cd", "F", "F", "F", "F", "F", "F", "F", "In", "In", "In", "In", "In", "In", "In", "In", "In", "In", "In", "In", "In", "In", "In", "In", "In", "In", "In", "In", "In", "In", "In", "In", "In", "In", "In", "In", "In", "In", "In", "In", "In", "In", "In", "In"], "positions_angstrom": [[-3.796, 2.188, 5.5], [-1.899, 5.473, 5.5], [-7.589, 2.188, 5.5], [-1.899, -1.097, 5.5], [-7.589, -4.382, 5.5], [-5.692, -1.097, 5.5], [-5.692, 5.473, 5.5], [-5.692, 1.092, 6.283], [-3.796, 4.377, 6.283], [-1.899, 7.662, 6.283], [-3.796, -2.193, 6.283], [-1.899, 1.092, 6.283], [-7.589, -2.193, 6.283], [-7.589, 4.377, 6.283], [-7.588, -0.002, 7.06], [-5.692, 3.282, 7.06], [-3.795, 6.568, 7.06], [-5.692, -3.288, 7.06], [-3.795, -0.002, 7.06], [-1.899, 3.282, 7.06], [-1.899, 9.853, 7.06], [-5.691, 1.094, 8.609], [-3.794, 4.379, 8.609], [-1.897, 7.664, 8.609], [-3.794, -2.191, 8.609], [-1.897, 1.094, 8.609], [-7.587, -2.191, 8.609], [-7.587, 4.379, 8.609], [-7.586, 0.0, 9.387], [-5.69, 3.285, 9.387], [-3.793, 6.57, 9.387], [-5.69, -3.285, 9.387], [-3.793, 0.0, 9.387], [-1.897, 3.285, 9.387], [0.0, 0.0, 9.387], [-3.795, 2.196, 10.19], [-1.9, 5.47, 10.19], [-7.586, 2.183, 10.173], [-1.902, -1.092, 10.172], [-7.582, -4.376, 10.172], [-5.69, -1.095, 10.179], [-5.685, 5.473, 10.19], [-7.604, -0.009, 11.745], [-5.708, 3.281, 11.742], [-3.789, 6.588, 11.739], [-5.672, -3.296, 11.743], [-3.791, 0.02, 11.744], [-1.883, 3.271, 11.743], [-1.896, 9.856, 11.72], [-3.798, 2.211, 12.521], [-1.912, 5.461, 12.522], [-7.587, 2.187, 12.478], [-1.9, -1.093, 12.476], [-7.582, -4.378, 12.477], [-5.689, -1.096, 12.475], [-5.669, 5.47, 12.521], [-5.701, 1.083, 13.365], [-3.793, 4.381, 13.324], [-1.902, 7.69, 13.368], [-3.797, -2.171, 13.365], [-1.87, 1.084, 13.374], [-7.565, -2.197, 13.366], [-7.607, 4.365, 13.373], [-2.166, 5.136, 16.168], [-3.948, 2.616, 16.166], [-1.666, 0.706, 15.776], [-6.251, 0.702, 15.756], [-3.863, -1.487, 15.762], [-1.661, 8.064, 15.771], [-6.95, -2.464, 15.764], [-5.237, 5.427, 16.166], [-8.029, 4.394, 15.78], [-7.594, -1.324, 18.737], [-2.463, 2.953, 18.857], [-7.034, -4.689, 18.761], [-4.999, 0.722, 18.739], [-1.91, -0.393, 18.768], [-8.197, 1.912, 18.765], [-4.524, -2.564, 18.732], [-3.203, 6.312, 18.843], [-5.756, 3.984, 18.85], [-8.847, 0.018, 21.475], [-3.79, 4.398, 21.475], [-8.215, -3.267, 21.475], [-6.318, 2.208, 21.475], [-3.158, 1.113, 21.475], [-9.48, 3.303, 21.475], [-5.686, -1.077, 21.475], [-4.422, 7.683, 21.475], [-6.951, 5.493, 21.475], [-1.77, 4.621, 24.174], [-4.299, 2.431, 24.174], [-1.138, 1.336, 24.174], [-6.828, 0.241, 24.174], [-3.667, -0.854, 24.174], [-2.402, 7.906, 24.174], [-6.196, -3.044, 24.174], [-4.931, 5.716, 24.174], [-7.46, 3.526, 24.174]]}, "notes_on_the_results": {"warnings": ["The first layer's atoms have moved sideways against one another by 0.7 Å in rms, so that layer has turned or rearranged under the rest of the film, and the results are for that structure. In PET-MAD this placing takes 0.48 J/m² to part, against a median of 0.48 for all 16."]}, "run_times": ["search of a film's placings with PET-MAD (99 atoms): 69 s on 16 vCPUs (Intel Xeon).", "r²SCAN+rVV10 relaxation of a slab, 5 runs (36 to 99 atoms): 38 to 234 s each on 16 vCPUs (AMD EPYC, Intel Xeon).", "r²SCAN+rVV10 levels of a slab (99 atoms): 63 s on 16 vCPUs (AMD EPYC)."]}